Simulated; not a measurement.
{"property": "core-level binding energies and their shifts (XPS)", "surface": "hydroxylated α-Al₂O₃(0001), with 15.3 bridging OH per nm²", "species": "What this step leaves on the surface.", "step": "First ligand exchange, on hydroxylated α-Al₂O₃(0001), with 15.3 bridging OH per nm²: NiCp₂ binds at O–H and loses Cp as CpH", "equation": "O–H* + NiCp₂ → O–Ni(C₅H₅)* + CpH", "notation": "A star marks what is bound to the surface. Cp is cyclopentadienyl.", "molecules": ["NiCp₂, bis(cyclopentadienyl)nickel", "CpH, cyclopentadiene"], "structure_from": "r²SCAN+rVV10 in our DFT code relaxed it, after a search with a learned potential. In that functional the step's energy is +0.23 eV, where a negative one is downhill. That doesn't show that the step occurs, and the product may have lower forms.", "series": ["Core levels after a step on several surfaces: NiCp₂ binds at X–H and loses Cp as CpH, changing the surface", "Core levels after a step on hydroxylated α-Al₂O₃(0001), with 15.3 bridging OH per nm²: M(C₅H₅)₂ binds at O–H and loses Cp as CpH, changing the central atom M", "Core levels after a step on hydroxylated α-Al₂O₃(0001), with 15.3 bridging OH per nm²: NiL₂ binds at O–H and loses L as HL, changing the ligand L"], "slab": "The slab was cut from the bulk crystal, with 4 Al–O₃–Al layers, of which the lowest is held. Each outer Al was replaced by three H. Its back is bare and relaxed. Here its cell has 49 Al, 84 O, 25 H, Ni and 5 C in all, on 1.37 nm², which makes 0.73 of the added species per nm².", "definition": "A binding energy is the energy that takes one electron out of that atom's core shell, with the other electrons relaxed and the nuclei held, as in the main line of an X-ray photoelectron spectrum (XPS). It counts from the clean face's vacuum level, with the substrate's own lines held where they are on the clean face, as spectra are aligned in practice. A measured spectrum counts from the sample's Fermi level, and so lies several eV lower, so it's the distances between the lines here, the substrate's included, that compare with one. A shift is this line less the other, so that a positive one is a higher binding energy. Its initial-state part is the change in the depth of the shell's Kohn–Sham level without a hole, and its final-state part is the rest, which is negative where the hole is better screened. Satellites, multiplets and vibrations are left out.", "method": "Plane-wave PAW DFT in VASP 6.6.1, in r²SCAN, HSE06 and PBEsol, all on that one structure, with a cutoff of 450 eV, real-space projectors, Gaussian smearing of 0.05 eV, the Γ point, and the Coulomb kernel cut off across the vacuum. The PAW files are Al_GW, O, H, Ni and C. Each energy is the difference of two self-consistent total energies, with and without the hole (ΔSCF). The hole is spherical and has no spin, and the rest of the core is frozen. The runs are spin-polarised, with the total moment held at 2 μB. The electron leaves the slab. Our own classical correction turns the thin slab, with a hole in every cell, into a thick solid with one hole. It treats the hole as a charge in a layered dielectric (after Komsa and Pasquarello, Phys. Rev. Lett. 110, 095505, 2013), whose permittivity is the slab's own answer to a field in r²SCAN. With a hole the bands' fillings are held, with few or no empty bands, so VASP's warnings of too few bands and of their order are expected. The energy is minimised until a step gains under 3 meV, or for at most 21 steps (twice, if those still gain over 30), in PBEsol from the ground state's orbitals, and then in each other functional from the last one's. That aims at the state which grows out of the ground state, though where the hole pulls an empty level down, electrons can drift into it. Charges are Bader's, from critic2, and count the hole's own. They're only a rough guide to a shift, since a hole makes its atom's basin swell, and the border between two atoms of one element moves easily. So a species' gain of Bader electrons overstates what the hole draws from the slab, most of all where its atom is bonded to the surface. A bond here is a distance within about 0.4 Å of the sum of two covalent radii.", "scale": "The calculation gives only differences, so each functional is made to match one measured line of each element, which no shift depends on: Ni 2p3/2 at 852.8 eV from the Fermi level in NiAl (as given by Hsu et al., 1988), with HSE06 made to match r²SCAN on Ni(CO)4 gas instead; C 1s at 290.84 eV in CH4 gas (as given by Wang and Chong, 2025); O 1s at 539.9 eV in H2O gas (as given by Ozaki et al., 2016); Al 2p3/2 at 72.7 eV from the Fermi level in aluminium (as given by Preobrajenski et al., 2021), with HSE06 made to match r²SCAN on AlCl3 gas instead. ", "known_errors": "Our lab check was on OH, water and small molecules on oxides, half of them on TiO₂. r²SCAN missed 14 measured shifts between two lines of one element in one sample by 0.30 eV on average, or 11% of their mean size (HSE06 by 0.31 eV and PBEsol by 0.29 eV), and by 1.1 at most, and had the right sign in 14 of the 14 of 0.2 eV or more. It missed 4 distances between lines of unlike elements by 0.34 eV on average, or 0.16% (HSE06 by 0.26 eV and PBEsol by 0.53 eV), and by 0.5 at most. That met our own marks. It had no case like this one, with such a species on this sort of substrate, so these values' errors may be larger. A transition metal's own line in a compound is less sure: r²SCAN missed 6 measured shifts of Ti, Cr, Fe and Co between gases by 0.45 eV on average, or 18% (HSE06 by 0.30 eV). The scale of Ni and Al is set in a metallic crystal, and carries over to other materials less well. On such scales r²SCAN's binding energies of gases were off from measurements by -0.1 to +0.1 eV for Sn, -1.2 to -0.3 eV for Ti, -1.1 to -0.3 eV for Cr, +0.3 to +0.4 eV for Fe and +0.2 to +0.9 eV for Co (at most 0.3%), and no other element was tested. A distance between such a line and another element's has that error too, and shifts between like compounds should be surer. On the molecules by which we chose the PAW files, r²SCAN's shifts differed on average from those of all-electron PySCF, whose whole core relaxes, by 0.08 eV for Ni (8%; 3 molecules; 0.23 eV in the final-state part alone), 0.05 eV for C (1%; 10 molecules; 0.03 eV in the final-state part alone), 0.03 eV for O (2%; 8 molecules; 0.05 eV in the final-state part alone) and 0.15 eV for Al (6%; 6 molecules; 0.09 eV in the final-state part alone). In tests on a few insulators and semiconductors, a line moved by 0.03 eV on average and 0.16 at most with the holes twice as far apart, at the same coverage (21 holes, in PBEsol); by 0.03 eV on average and 0.10 at most with a thicker slab (9 holes, in PBEsol); by 0.01 eV on average and 0.08 at most with a finer k-mesh (15 holes, in PBEsol); by 0.03 eV on average and 0.13 at most with a cutoff of 600 eV and exact projectors (9 holes, in r²SCAN). Between our thin slabs of one compound, the distance of the substrate's own lines from each other varies by up to about 0.4 eV (0.7 in SrTiO₃). No shift of a surface species from a free molecule was checked against measurements, and such a one also has the error of the face's vacuum level. The lines are for this coverage, and include the field of the species in the other cells. In three PBEsol tests outside metals, a quarter of the coverage moved a line by 0.14 to 0.37 eV, or 14 to 27% of the species' change to the vacuum level. A line also depends on its structure: bonds 0.02 Å shorter moved one molecule's Hf 4f by 0.22 eV.", "substrate": {"about": "Its own lines are of a hole on one atom near the clean slab's middle, which is only 4 Å under its outermost atoms, moved by their initial-state shifts to the mean of that element's atoms there.", "binding_energy_eV": {"Al 2p3/2": {"r²SCAN": 77.52, "HSE06": 77.42, "PBEsol": 77.28}, "O 1s": {"r²SCAN": 534.24, "HSE06": 534.16, "PBEsol": 534.34}}, "standard_deviation_of_those_atoms'_levels_in_r²SCAN_eV": {"Al": 0.13, "O": 0.04}, "electronic_permittivity_in_the_slab's_middle_in_r²SCAN": 3.1, "change_of_the_vacuum_level_from_the_clean_face's_in_r²SCAN_eV": 0.55}, "lines": [{"line": "Ni 2p3/2", "atom": "Ni1", "which_is": "Ni in C5H5Ni, bonded to 5 C, and to 3 O of the surface", "atoms_like_it_with_itself": 1, "bond_lengths_ang": {"C": [2.19, 2.19, 2.2, 2.2, 2.22], "surface O": [1.94, 2.11, 2.11]}, "height_over_the_clean_face's_outermost_heavy_atom_ang": 1.4, "doubt": "The atom has a moment, so its measured line is split by the hole's spin, and this is only about the mean of those parts. The functionals differ by over 1 eV, which is far more than usual.", "binding_energy_eV": {"r²SCAN": 858.07, "HSE06": 859.24, "PBEsol": 857.5}, "shifts": [{"from": "free Ni(CO)4's Ni bonded to 4 C", "eV": {"r²SCAN": -3.75, "HSE06": -2.57, "PBEsol": -4.28}, "initial-state_part_in_r²SCAN_eV": -3.12, "final-state_part_in_r²SCAN_eV": -0.63}], "in_r²SCAN": {"bader_charge_without_and_with_the_hole_e": [1.08, 0.98], "species'_gain_of_bader_electrons_with_the_hole": 0.45, "moment_without_and_with_the_hole_muB": [1.49, 0.48], "correction_for_the_hole's_images_already_included_eV": 2.45}}, {"line": "C 1s", "atom": "C2", "which_is": "C in C5H5Ni, bonded to H, 2 C and Ni", "atoms_like_it_with_itself": 5, "bond_lengths_ang": {"H": [1.08], "C": [1.42, 1.43], "Ni": [2.19]}, "height_over_the_clean_face's_outermost_heavy_atom_ang": 3.3, "binding_energy_eV": {"r²SCAN": 288.54, "HSE06": 288.64, "PBEsol": 288.62}, "shifts": [{"from": "free CH4's C bonded to 4 H", "eV": {"r²SCAN": -2.3, "HSE06": -2.2, "PBEsol": -2.22}, "initial-state_part_in_r²SCAN_eV": 0.03, "final-state_part_in_r²SCAN_eV": -2.33}], "in_r²SCAN": {"bader_charge_without_and_with_the_hole_e": [-0.15, -1.25], "species'_gain_of_bader_electrons_with_the_hole": 0.2, "range_of_the_like_atoms'_initial-state_shifts_from_this_one_eV": [-0.1, 0.07], "correction_for_the_hole's_images_already_included_eV": 2.59}}, {"line": "O 1s", "atom": "O3", "which_is": "surface O bonded to H and 2 Al, and to Ni of the species", "atoms_like_it_with_itself": 2, "bond_lengths_ang": {"H": [0.98], "Al": [1.83, 2.03], "species Ni": [2.11]}, "hydrogen_bonds": ["donated to O, 2.13 Å from the H", "donated to O, 1.98 Å from the H"], "height_over_the_clean_face's_outermost_heavy_atom_ang": 0.0, "binding_energy_eV": {"r²SCAN": 535.53, "HSE06": 535.5, "PBEsol": 535.47}, "shifts": [{"from": "the substrate's own line", "eV": {"r²SCAN": 1.29, "HSE06": 1.34, "PBEsol": 1.13}, "initial-state_part_in_r²SCAN_eV": 0.92, "final-state_part_in_r²SCAN_eV": 0.37}], "in_r²SCAN": {"bader_charge_without_and_with_the_hole_e": [-1.48, -0.93], "range_of_the_like_atoms'_initial-state_shifts_from_this_one_eV": [0.0, 0.22], "correction_for_the_hole's_images_already_included_eV": 2.26}}, {"line": "O 1s", "atom": "O4", "which_is": "surface O bonded to 2 Al, and to Ni of the species", "atoms_like_it_with_itself": 1, "bond_lengths_ang": {"Al": [1.76, 1.84], "species Ni": [1.94]}, "hydrogen_bonds": ["accepted from O, 1.99 Å from the H"], "height_over_the_clean_face's_outermost_heavy_atom_ang": -0.1, "binding_energy_eV": {"r²SCAN": 532.89, "HSE06": 532.83, "PBEsol": 533.06}, "shifts": [{"from": "the substrate's own line", "eV": {"r²SCAN": -1.35, "HSE06": -1.32, "PBEsol": -1.28}, "initial-state_part_in_r²SCAN_eV": -1.25, "final-state_part_in_r²SCAN_eV": -0.1}], "in_r²SCAN": {"bader_charge_without_and_with_the_hole_e": [-1.5, -0.88], "correction_for_the_hole's_images_already_included_eV": 2.27}}], "agreement_of_the_functionals": {"shifts_whose_sign_they_agree_on": 4, "shifts_whose_sign_they_disagree_on": 0, "their_mean_span": "0.52 eV, or 24% of the shifts' mean size"}, "clean_face's_top_atoms'_binding_energies_in_r²SCAN_eV": ["O bonded to H and 2 Al, 0.0 Å deep: 535.89", "O bonded to 4 Al, 2.2 Å deep: 534.48"], "structure": {"about": "In Å, with z along the outward normal. The atoms with lines are numbered, and the rest of the species and the slab's nearest atoms follow.", "cell_ang": [[12.576, 0.0, 0.0], [-6.288, 10.891, 0.0], [0.0, 0.0, 21.0]], "atoms": ["Ni1 0.00 0.00 0.00", "C2 0.58 -0.86 1.92", "O3 1.40 -0.74 -1.39", "O4 -0.28 1.20 -1.50", "C -0.82 -0.66 1.92", "C -1.07 0.74 1.78", "C 0.18 1.40 1.71", "C 1.20 0.42 1.79", "H 1.09 -1.80 2.03", "H -1.57 -1.43 1.98", "H -2.04 1.20 1.71", "H 0.33 2.46 1.55", "H 2.27 0.61 1.76", "H 2.13 -0.10 -1.39", "Al 0.82 2.34 -2.25", "Al 1.78 -2.27 -2.33", "Al -0.02 -0.15 -2.72", "H -2.26 1.32 -1.41", "O -1.12 -1.13 -1.38", "H -0.72 -2.02 -1.36", "O 1.19 0.92 -3.61", "O 0.39 -1.81 -3.55", "O -0.50 2.85 -3.59", "O -1.61 0.20 -3.61", "O 2.90 -1.34 -3.56", "O 0.58 -3.34 -1.41", "H 2.55 2.04 -0.55", "O 3.29 -2.76 -1.45", "O 2.41 1.87 -1.48", "O 0.46 3.90 -1.39", "O -3.07 0.78 -1.43", "H 3.46 -2.49 -0.55", "O 4.25 -0.31 -1.42", "O -2.07 3.48 -1.48", "H -1.81 3.51 -0.57", "H 0.94 -3.62 -0.57", "Al -2.70 -0.75 -2.30"]}, "run_times": ["the ground state of a slab in VASP, in PBEsol and then r²SCAN and then HSE06, with its answer to a field (164 atoms): 4,062 s on 16 vCPUs (AMD EPYC).", "a core hole of a slab in VASP, in PBEsol and then r²SCAN and then HSE06, 4 runs (164 atoms): 1,578 to 2,385 s each on 16 vCPUs (AMD EPYC, Intel Xeon)."]}